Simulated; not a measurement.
{"formula": "Ni4Pt", "space_group": "Imma", "property": "orbital make-up of the electronic states", "method": {"name": "r²SCAN, with Löwdin's projections of the states", "program": "our DFT code", "known_error": "In our tests on 61 crystals, our DFT code and VASP agreed within 0.05 eV on a centre and 1 point on a share nine times in ten, but another choice of orbitals often changes a share by 10 to 60% of itself, and typically moves a centre by 0.1 eV, or by 0.3 for an early metal's d and 0.7 for a metal's p."}, "notes": ["Our DFT code projects the states on free atoms' orbitals, made orthogonal by Löwdin's method, and our own script averages over energy, so counts and shares are approximate.", "A shell's centre is the mean energy of the middle 80% of its filled states, over all its element's atoms, and its marks are the means around their 10% and 90% points. Its count includes its share of the bonds, so a formally empty shell has one too.", "Energies are from the Fermi level, and states are counted down to −12 eV. A shell may have gaps between its marks, so its centre is a mean and needn't be a level. Weight in a distant band can pull a mark far out, and the centre too.", "Densities of states are of both spins, and are converged to about 5%, except beside narrow peaks and in dips. Those at the Fermi level are averaged over about 0.1 eV, so beside a steep edge they take in its tail.", "The rest of the states lies in shells that aren't named, such as most elements' outer s, or in no orbital, as between the atoms. Most metals' empty p shells aren't projected on, so their neighbours' counts and shares take in part of that weight.", "These states are calculated without spin–orbit coupling, which would split Pt 5d.", "The remaining notes are on the crystal's structure and ground state.", "Another structure of this formula, one from Alexandria in space group I4/m, lies 68 meV per atom below the crystal.", "r²SCAN can give a metal moments that are too large, or that the real one lacks, and can choose the wrong order."], "values": {"filled_shells": {"Ni 3d": {"electrons_per_atom": 8.8, "centre_eV": -2.18, "lower_mark_eV": -4.4, "upper_mark_eV": -0.6}, "Pt 5d": {"electrons_per_atom": 9.1, "centre_eV": -3.96, "lower_mark_eV": -5.8, "upper_mark_eV": -1.1}}, "states_at_the_fermi_level_per_eV_per_atom": 1.13, "mean_states_per_eV_per_atom_in_ranges_from_the_fermi_level": {"−1.5 to 0 eV": 1.84, "−0.3 to 0 eV": 1.27, "0 to 0.3 eV": 1.1, "0 to 1.5 eV": 0.67}, "shares_at_the_fermi_level_percent": {"Ni 3d": 83, "Pt 5d": 10, "the rest": 7}, "states_at_the_fermi_level_per_eV_per_atom_of_its_element": {"Ni 3d": 1.16, "Pt 5d": 0.57}}, "structure": {"cell": {"a": 3.865, "b": 5.01, "c": 12.053}, "sites": [["Ni", "4a", 0, 0, 0], ["Ni", "4e", 0, 0.25, 0.3895], ["Ni", "8h", 0, 0.0092, 0.1974], ["Pt", "4e", 0, 0.25, 0.6031]], "relaxed_in": "r²SCAN", "starting_structure": "a calculated one from the Alexandria database"}, "ground_state": {"method": "r²SCAN", "program": "our DFT code", "energy_above_hull_meV_per_atom": 73, "magnetic_order": "ferromagnetic"}, "notes_on_the_results": {"notes": ["Within 1.5 eV of the Fermi level the density of states, per eV and atom and averaged over about 0.1 eV, is highest (2.71) at −1.20 eV. Within 1.5 eV of the Fermi level it is lowest (0.30) at +1.10 eV."]}, "run_times": {"this_property": ["Our DFT code, r²SCAN single point with density of states (10 atoms, 10×10×10 k-mesh, 18×18×18 k-mesh for the density of states, spin-polarised): 2.4 min on 16 vCPUs (AMD EPYC)."]}}